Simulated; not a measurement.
{"formula": "Pd2HfIn", "space_group": "Fm-3m", "property": "relaxed structure and ground state", "method": {"name": "vdW-DF2", "program": "VASP 6.6.1", "in_general": "The crystal is relaxed with density functional theory in VASP, a plane-wave PAW code, using vdW-DF2, a nonlocal van der Waals functional, with spin. DFT starts from a learned potential's guess (PET-MAD or PET-OMat) where that lies near the starting structure, and from the starting structure too where the guess goes far. A few collinear magnetic orders are tried wherever a moment survives, and the relaxation keeps the starting symmetry unless such an order lowers it. All this is at 0 K, for perfectly ordered crystals, without zero-point energy, spin–orbit coupling or a Hubbard U. VASP gives the energies, forces and stresses, and our own optimiser moves the atoms and the cell, with the stress corrected for the finite cutoff."}, "values": {"volume_Å3_per_atom": 19.38, "density_g_per_cm3": 10.84, "formation_energy_eV_per_atom": -0.545, "band_gap_eV": 0.0, "magnetic_order": "none"}, "structure": {"cell": {"a": 6.769}, "sites": [["Pd", "8c", 0.25, 0.25, 0.25], ["Hf", "4a", 0, 0, 0], ["In", "4b", 0.5, 0.5, 0.5]], "relaxed_in": "vdW-DF2", "starting_structure": "a calculated one from the Materials Cloud three-dimensional crystals database, as copied in the data set Massive Atomic Diversity", "before_relaxation": {"space_group": "Fm-3m", "cell": {"a": 6.502}, "sites": [["Pd", "8c", 0.25, 0.25, 0.25], ["Hf", "4a", 0, 0, 0], ["In", "4b", 0.5, 0.5, 0.5]]}}, "notes_on_the_results": {"notes": ["Relaxed Pd₂HfIn: space group Fm-3m, 4 atoms in the primitive cell, 19.38 Å³ per atom, 10.84 g/cm³", "Neighbours: Pd has 4 Hf at 2.93 Å, 4 In at 2.93 Å and 6 Pd at 3.38 Å. Hf has 8 Pd at 2.93 Å and 6 In at 3.38 Å. In has 8 Pd at 2.93 Å and 6 Hf at 3.38 Å.", "Formation energy: −0.545 eV per atom, from fcc Pd (space group Fm-3m, ferromagnetic in vdW-DF2, unlike the real metal), hcp Hf (space group P6_3/mmc) and tetragonal In (space group I4/mmm).", "Magnetism: no moments. No lower state came from starting with parallel spins.", "Band gap (vdW-DF2): none, so it is a metal. The density of states at the Fermi level, averaged over about 0.1 eV, is 0.67 per eV per atom."]}, "run_times": {"this_calculation": ["VASP, vdW-DF2 single point, 3 runs (4 atoms, light settings): from 23 s (4×4×4 k-mesh, spin-polarised) to 37 s (7×7×7 k-mesh, spin-polarised) on 16 vCPUs, summing to 85 s.", "The learned potential PET-OMat, finite-difference Hessian to precondition DFT's relaxation, 2 runs (4 atoms): 8 s each on 4 vCPUs (AMD EPYC).", "VASP, vdW-DF2 relaxation, 2 runs (4 atoms, 3 steps): 63 s (7×7×7 k-mesh) and 2.9 min (11×11×11 k-mesh) on 16 vCPUs.", "VASP, vdW-DF2 single point with band energies (4 atoms, 8×8×8 k-mesh, bands at 68 k-points): 65 s on 16 vCPUs (AMD EPYC).", "Together these used 1.7 vCPU-hours."]}}